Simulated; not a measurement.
{"title": "Ga(CH₃)₃(g) → Ga(CH₃)₂* + CH₃*, at the two atoms of one dimer (bare As and bare As) on GaAs(001)-c(4×4)β", "sort": "dissociative adsorption", "process": "epitaxy on GaAs from the vapour, or its doping, pretreatment or contamination", "equation": "Ga(CH₃)₃(g) → Ga(CH₃)₂* + CH₃*", "surface": "GaAs(001)-c(4×4)β: blocks of three As dimers on a whole layer of As. It is clean. The site is the two atoms of one dimer (As and As), which are bare. That dimer is the middle one of its block. In the equation, * marks a group on the surface.", "molecules": ["trimethylgallium"], "series": [{"series": "dissociative adsorption, as the reaction changes (crystal: GaAs; face: (001)-c(4×4)β; cover of the other sites: none; at the two atoms of one dimer (bare As and bare As))", "what_changes": "the reaction", "here": "Ga(CH₃)₃(g) → Ga(CH₃)₂* + CH₃*"}, {"series": "dissociative adsorption, as the crystal changes (reaction: Ga(CH₃)₃(g) → Ga(CH₃)₂* + CH₃*; face: (001)-c(4×4)β; cover of the other sites: none; at the two atoms of one dimer (bare As and bare As))", "what_changes": "the crystal", "here": "GaAs"}, {"series": "dissociative adsorption, as the face changes (reaction: Ga(CH₃)₃(g) → Ga(CH₃)₂* + CH₃*; crystal: GaAs; cover of the other sites: none)", "what_changes": "the face", "here": "(001)-c(4×4)β, at the two atoms of one dimer (bare As and bare As)"}], "method": {"slab": "The slab has 8 atomic layers, and was built at the bulk's r²SCAN+rVV10 lattice constants. Its lowest two layers are held, as is the underside's ending of H on three dangling bonds in four. The top's reconstruction and cover were chosen, and weren't tested against others. For this record DFT relaxed all but the 28 held atoms of the slab's 74 (Ga₂₄As₃₈H₁₂), in a periodic cell of 11.30 by 11.30 Å at 90° (1.28 nm²) that is 27.5 Å high.", "dft": "Plane-wave PAW DFT in our DFT code, with a cutoff of 510 eV (around which the plane waves fade out), a 2×2 mesh of k-points shifted from Γ by 0.5 and 0.5 of a step, Gaussian smearing of 0.02 eV and a dipole correction. Each gas is one molecule in a box, at the same cutoff. Structures were converged on r²SCAN+rVV10's own forces, to 0.03 eV/Å unless a doubt says otherwise, by our optimiser, in which a learned potential only chooses the next point. Each energy is then a single point with a search for lower electronic states, magnetic ones included. The values in HSE06-D3(BJ), rev-vdW-DF2 and RPBE are such single points on r²SCAN+rVV10's structures, and not those methods' own minima or saddles. RPBE has no dispersion term, so can put a state that dispersion binds, as it does a large adsorbed molecule, far too high.", "search": "Paths were searched with the potential PET-MAD (PET-MAD-S 1.6, learned from r²SCAN without spin), with D3(BJ) added. From 2 choices of reacting atoms it relaxed 112 poses with the bonds half made, tried to climb from 16 of them to saddles, and drove the bonds from 26 other starts, and found 6 paths, repeats included. One of the lowest paths was then tried in DFT. Each saddle has a negative curvature in DFT, and was followed down on both sides. A lower path, or another reaction altogether, may exist. Any barrier between the gas and the path's start wasn't searched for in DFT.", "zero_point_terms": "They are harmonic, from the vibrations of 19 atoms at and around the reacting bonds, with all the others held. Each is for r²SCAN+rVV10's own states, and needn't suit a method whose value is between others.", "warnings": "The optimiser's points go through the program's interface for dynamics, which can warn of a trajectory's energy whenever the search jumps to an unrelated structure. A real change of electronic state at a given structure shows against its single point, and is then listed as a doubt."}, "known_errors": ["This sort of step missed our check against measurements. Against 3 measured activation energies of hydrides' and HCl's sticking on Si(001) and Ge(001), with zero-point terms added and the lowest of our mechanisms for each, r²SCAN+rVV10 was off by 0.33 eV on average (98% of their mean size), and too low in each. On the same structures the error was 0.26 eV (77%) in HSE06-D3(BJ), 0.21 eV (62%) in rev-vdW-DF2, 0.19 eV (57%) in RPBE. An apparent activation energy of sticking is only a rough measure of the saddle's energy from the gas.", "In 94 random steps of this kind, a second search with two to four times the tries found a path more than 0.1 eV lower, or one with no barrier, in 6, where barriers averaged 1.0 eV. Six slower ones hadn't ended, and neither search can find a mechanism that wasn't among its routes.", "On our structures, mostly of non-metals, VASP's single points repeated 133 of r²SCAN+rVV10's barriers to 0.008 eV on average (1% of their mean size), and 159 reaction energies to 0.012 eV (1%). A finer k-mesh moved such values by under 0.01 eV on average (under 1%), and by 0.17 eV at most.", "Energies are electronic ones, extrapolated to no smearing, with no zero-point, thermal or entropy terms and no spin–orbit coupling. They hold for this slab and coverage, and the slab's size wasn't varied for this case."], "reacting_bonds": {"site_and_mechanism": "Ga(CH₃)₂ goes to a surface As atom and CH₃ to the other", "bonds_to_form": ["Ga75–As4", "C76–As6"], "bonds_to_break": ["Ga75–C76"], "bonds_free_to_break_or_stay": ["As4–As6"]}, "outcome": "One saddle was found on the path.", "values": [{"quantity": "barrier", "definition": "The energy of the saddle less that of the path's start.", "eV": {"r²SCAN+rVV10": 1.33, "HSE06-D3(BJ)": 1.36, "rev-vdW-DF2": 1.36, "RPBE": 1.59}, "agreement": "The slab's 3 methods with dispersion span 0.03 eV, or 2% of r²SCAN+rVV10's value.", "zero_point_term_to_add_eV": {"r²SCAN+rVV10": 0.01}}, {"quantity": "saddle's energy from the gas", "definition": "The energy of the saddle less that of the reactants apart. It's negative where the saddle lies below the gas's level.", "eV": {"r²SCAN+rVV10": 0.75, "HSE06-D3(BJ)": 0.62, "rev-vdW-DF2": 0.85, "RPBE": 1.8}, "agreement": "The slab's 3 methods with dispersion agree on the sign, and span 0.23 eV, or 31% of r²SCAN+rVV10's value. RPBE, without dispersion, has the same sign as r²SCAN+rVV10.", "zero_point_term_to_add_eV": {"r²SCAN+rVV10": 0.05}}, {"quantity": "reverse barrier", "definition": "The energy of the saddle less that of the path's end.", "eV": {"r²SCAN+rVV10": 1.89, "HSE06-D3(BJ)": 2.01, "rev-vdW-DF2": 1.7, "RPBE": 1.67}, "agreement": "The slab's 3 methods with dispersion span 0.31 eV, or 16% of r²SCAN+rVV10's value.", "zero_point_term_to_add_eV": {"r²SCAN+rVV10": -0.05}}, {"quantity": "largest rise", "definition": "Each method's own largest rise from one state to a later one, between the reactants and the products, among the states that it calculated. In r²SCAN+rVV10 it's from the path's start to the saddle.", "eV": {"r²SCAN+rVV10": 1.33, "HSE06-D3(BJ)": 1.36, "rev-vdW-DF2": 1.36, "RPBE": 1.8}, "agreement": "The slab's 3 methods with dispersion span 0.03 eV, or 2% of r²SCAN+rVV10's value.", "zero_point_term_to_add_eV": {"r²SCAN+rVV10": 0.01}}, {"quantity": "adsorption energy", "definition": "The energy of the path's start less that of the reactants apart. It's negative where the gas binds, before it reacts. Only places near the reacting sites were searched.", "eV": {"r²SCAN+rVV10": -0.58, "HSE06-D3(BJ)": -0.74, "rev-vdW-DF2": -0.5, "RPBE": 0.21}, "agreement": "The slab's 3 methods with dispersion agree on the sign, and span 0.24 eV, or 41% of r²SCAN+rVV10's value. RPBE, without dispersion, has the opposite sign to r²SCAN+rVV10.", "zero_point_term_to_add_eV": {"r²SCAN+rVV10": 0.04}}, {"quantity": "reaction energy", "definition": "The energy of the path's end less that of the reactants apart. It's negative where the step releases energy. The product is the minimum in which this path ends, and may not be the lowest.", "eV": {"r²SCAN+rVV10": -1.14, "HSE06-D3(BJ)": -1.38, "rev-vdW-DF2": -0.85, "RPBE": 0.13}, "agreement": "The slab's 3 methods with dispersion agree on the sign, and span 0.53 eV, or 46% of r²SCAN+rVV10's value. RPBE, without dispersion, has the opposite sign to r²SCAN+rVV10.", "zero_point_term_to_add_eV": {"r²SCAN+rVV10": 0.1}}], "rate_constants": {"about": "log₁₀ of rates in s⁻¹ over one saddle at one site, by harmonic transition-state theory. Each takes its method's energies, and r²SCAN+rVV10's quantum vibrations of the atoms that the zero-point terms cover, with those under 50 cm⁻¹ raised to that. The spread is that of the methods with dispersion. It isn't the whole error, since tunnelling, other paths, anharmonic motion and the other atoms' entropy are left out. None is given where a barrier is too low for the theory, or from a molecule that the method binds by under 3kT. They haven't been checked against measurements, and aren't rates of growth or etching.", "tables": [{"of": "From the gas over the saddle. It's for a free site and an ideal gas at 1 Torr, and holds while adsorbed molecules mostly desorb again. None is given where they would mostly fill the site.", "rates": [{"celsius": 400, "log10_per_second": {"r²SCAN+rVV10": -6.2, "HSE06-D3(BJ)": -5.3, "rev-vdW-DF2": -7.0, "RPBE": -14.1}, "spread_in_decades": 1.7}, {"celsius": 550, "log10_per_second": {"r²SCAN+rVV10": -5.0, "HSE06-D3(BJ)": -4.2, "rev-vdW-DF2": -5.6, "RPBE": -11.4}, "spread_in_decades": 1.4}, {"celsius": 700, "log10_per_second": {"r²SCAN+rVV10": -4.1, "HSE06-D3(BJ)": -3.5, "rev-vdW-DF2": -4.7, "RPBE": -9.6}, "spread_in_decades": 1.2}]}, {"of": "From the path's start over the saddle. The molecule can desorb instead, so this doesn't rank gases by how readily they react.", "rates": [{"celsius": 400, "log10_per_second": {"r²SCAN+rVV10": 2.3, "HSE06-D3(BJ)": 2.0, "rev-vdW-DF2": 2.1, "RPBE": null}, "spread_in_decades": 0.3}, {"celsius": 550, "log10_per_second": {"r²SCAN+rVV10": 4.1, "HSE06-D3(BJ)": 3.9, "rev-vdW-DF2": 3.9, "RPBE": null}, "spread_in_decades": 0.2}, {"celsius": 700, "log10_per_second": {"r²SCAN+rVV10": 5.4, "HSE06-D3(BJ)": 5.2, "rev-vdW-DF2": 5.2, "RPBE": null}, "spread_in_decades": 0.2}]}, {"of": "Backwards from the path's end over the saddle.", "rates": [{"celsius": 400, "log10_per_second": {"r²SCAN+rVV10": -0.6, "HSE06-D3(BJ)": -1.5, "rev-vdW-DF2": 0.8, "RPBE": 1.0}, "spread_in_decades": 2.3}, {"celsius": 550, "log10_per_second": {"r²SCAN+rVV10": 2.0, "HSE06-D3(BJ)": 1.2, "rev-vdW-DF2": 3.1, "RPBE": 3.3}, "spread_in_decades": 1.9}, {"celsius": 700, "log10_per_second": {"r²SCAN+rVV10": 3.7, "HSE06-D3(BJ)": 3.1, "rev-vdW-DF2": 4.7, "RPBE": 4.8}, "spread_in_decades": 1.6}]}]}, "states": {"about": "All of these are r²SCAN+rVV10's, unless a key names another method. An atom's number is its place in the cell, and a bonded neighbour is any atom within about 1.3 times the sum of the covalent radii, which at a saddle can be a mere contact. Energies count from the surface before the step, with any arriving gas far away. An imaginary wavenumber is from DFT's curvature along a direction that the optimiser's model gave, so its size is a lower limit. Bader's charges are left out where their basins were doubtful, and on a slab with covalent bonds between like atoms, where their signs can mislead. Löwdin's are on another scale, and are too positive by the electrons that their orbitals miss, as their mean shows. A slab's gap and edges are those of the whole thin slab at its k-points, surface states and underside included, so they aren't the material's own. Those points omit Γ, so they can overstate even the slab's gap, and serve only to compare states. Where a molecule has no bound empty level, its LUMO is a state of its box. The dipole is the whole cell's, and is positive where its positive end is on top.", "in_order": [{"state": "the surface before the step", "is": "a minimum", "lengths_Å": {"As4–As6": 2.57}, "bonded_neighbours_Å": {"As4": "As10 2.50, As11 2.50, As6 2.57", "As6": "As12 2.50, As14 2.50, As4 2.57"}, "loewdin_charges_e": {"As4": 0.08, "As6": 0.08, "mean of all atoms": 0.03}, "gap_eV": {"r²SCAN+rVV10": 1.23, "HSE06-D3(BJ)": 1.66}, "band_edges_from_the_vacuum_eV": {"r²SCAN+rVV10": {"highest_filled": -5.29, "lowest_empty": -4.06}, "HSE06-D3(BJ)": {"highest_filled": -5.51, "lowest_empty": -3.84}}, "dipole_e_Å": -0.42}, {"state": "the arriving gas", "is": "a molecule of GaC₃H₉", "lengths_Å": {"Ga75–C76": 1.96}, "bonded_neighbours_Å": {"Ga75": "C80 1.96, C76 1.96, C84 1.96", "C76": "H78 1.09, H79 1.09, H77 1.09, Ga75 1.96"}, "loewdin_charges_e": {"Ga75": 0.96, "C76": -0.8, "mean of all atoms": 0.03}, "homo_lumo_gap_eV": {"r²SCAN+rVV10": 5.45, "HSE06-D3(BJ)": 6.18}}, {"state": "the path's start", "is": "a minimum", "energy_eV": -0.58, "lengths_Å": {"Ga75–As4": 4.34, "C76–As6": 3.54, "Ga75–C76": 1.98, "As4–As6": 2.56}, "bonded_neighbours_Å": {"As4": "As11 2.50, As10 2.50, As6 2.56", "As6": "As14 2.49, As12 2.49, As4 2.56, Ga75 2.77", "Ga75": "C84 1.97, C76 1.98, C80 1.98, As6 2.77", "C76": "H79 1.09, H78 1.09, H77 1.09, Ga75 1.98"}, "loewdin_charges_e": {"As4": 0.1, "As6": 0.17, "Ga75": 0.74, "C76": -0.78, "mean of all atoms": 0.03}, "gap_eV": {"r²SCAN+rVV10": 1.2, "HSE06-D3(BJ)": 1.64}, "dipole_e_Å": -0.53, "other_bonds_since_the_reactants": "As6–Ga75 formed"}, {"state": "the saddle", "is": "a saddle", "energy_eV": 0.75, "lengths_Å": {"Ga75–As4": 4.17, "C76–As6": 2.26, "Ga75–C76": 2.4, "As4–As6": 2.88}, "angles_deg": {"C76–Ga75–As4": 98, "As6–As4–Ga75": 34, "Ga75–C76–As6": 62, "As4–As6–C76": 165}, "imaginary_wavenumber_per_cm": 212, "bonded_neighbours_Å": {"As4": "As10 2.46, As11 2.46, As6 2.88", "As6": "C76 2.26, Ga75 2.41, As14 2.50, As12 2.52, As4 2.88", "Ga75": "C84 1.94, C80 1.95, C76 2.40, As6 2.41", "C76": "H79 1.09, H78 1.09, H77 1.10, As6 2.26, Ga75 2.40"}, "loewdin_charges_e": {"As4": -0.15, "As6": 0.29, "Ga75": 0.75, "C76": -0.69, "mean of all atoms": 0.03}, "gap_eV": {"r²SCAN+rVV10": 0.89, "HSE06-D3(BJ)": 1.25}, "dipole_e_Å": 0.07, "other_bonds_since_the_reactants": "As6–Ga75 formed"}, {"state": "the path's end", "is": "a minimum", "energy_eV": -1.14, "lengths_Å": {"Ga75–As4": 2.49, "C76–As6": 1.96, "Ga75–C76": 3.77, "As4–As6": 4.02}, "bonded_neighbours_Å": {"As4": "As11 2.48, As10 2.48, Ga75 2.49", "As6": "C76 1.96, As12 2.48, As14 2.48, Ga75 2.61", "Ga75": "C80 1.98, C84 1.98, As4 2.49, As6 2.61", "C76": "H79 1.09, H77 1.09, H78 1.09, As6 1.96"}, "loewdin_charges_e": {"As4": -0.04, "As6": 0.4, "Ga75": 0.47, "C76": -0.61, "mean of all atoms": 0.03}, "gap_eV": {"r²SCAN+rVV10": 1.27, "HSE06-D3(BJ)": 1.72}, "dipole_e_Å": -0.17, "other_bonds_since_the_reactants": "As6–Ga75 formed"}]}, "structures": {"about": "Positions in Å of the reacting groups and the atoms that hold them, with the vacuum along +z. The slab is periodic in its plane, so two bonded atoms may be printed a cell apart. The minima and saddles are r²SCAN+rVV10's.", "the path's start": "As4 6.18 6.19 16.73; As6 7.99 8.00 16.68; As10 7.17 4.40 15.29; As11 4.40 7.18 15.28; As12 9.82 7.05 15.29; As14 7.04 9.83 15.28; Ga75 8.89 8.44 19.27; C76 10.74 8.89 18.73; H77 11.31 9.15 19.63; H78 11.26 8.06 18.24; H79 10.77 9.76 18.07; C80 8.46 6.61 19.87; H81 8.87 6.47 20.88; H82 7.38 6.43 19.93; H83 8.90 5.83 19.24; C84 7.69 9.92 19.75; H85 6.64 9.64 19.74; H86 7.93 10.24 20.77; H87 7.82 10.79 19.10", "the saddle": "As4 6.14 6.14 16.67; As6 8.17 8.19 16.74; As10 7.11 4.36 15.28; As11 4.37 7.12 15.28; As12 9.89 7.01 15.32; As14 7.01 9.89 15.32; Ga75 8.49 8.61 19.09; C76 9.81 9.62 17.35; H77 9.63 10.45 18.05; H78 10.72 9.08 17.61; H79 9.95 10.10 16.39; C80 9.76 7.38 19.89; H81 10.11 7.77 20.84; H82 9.28 6.41 20.06; H83 10.61 7.21 19.23; C84 7.32 9.97 19.85; H85 6.33 9.55 20.03; H86 7.74 10.30 20.80; H87 7.21 10.82 19.18", "the path's end": "As4 5.48 5.48 16.80; As6 8.32 8.32 16.74; As10 7.13 4.35 15.33; As11 4.35 7.13 15.33; As12 9.90 7.08 15.28; As14 7.08 9.90 15.29; Ga75 6.86 6.86 18.33; C76 9.51 9.49 17.76; H77 8.88 10.09 18.42; H78 10.17 8.86 18.35; H79 10.09 10.14 17.10; C80 8.17 5.82 19.39; H81 8.30 6.34 20.34; H82 7.76 4.83 19.60; H83 9.14 5.69 18.93; C84 5.82 8.17 19.39; H85 4.82 7.79 19.57; H86 6.33 8.28 20.35; H87 5.73 9.16 18.94"}, "run_times": ["relaxations with the learned potential PET-MAD and D3(BJ) (74 atoms): 26 s on 8 vCPUs (AMD EPYC).", "search for the step's paths with the learned potential PET-MAD and D3(BJ) (87 atoms): 3,264 s on 16 vCPUs (Intel Xeon).", "r²SCAN+rVV10 relaxation in our DFT code, with the learned potential PET-MAD choosing the steps, 2 runs (74 to 87 atoms): 61 to 121 s each on 16 vCPUs (AMD EPYC, Intel Xeon).", "r²SCAN+rVV10 single point in our DFT code, with a search for lower electronic states, 5 runs (74 to 87 atoms): 113 to 511 s each on 16 vCPUs (AMD EPYC, Intel Xeon).", "r²SCAN+rVV10 relaxation of a molecule in our DFT code, with the learned potential PET-MAD choosing the steps (13 atoms): 19 s on 8 vCPUs (AMD EPYC).", "r²SCAN+rVV10 single point of a molecule in our DFT code, with a search for lower electronic states (13 atoms): 30 s on 8 vCPUs (AMD EPYC).", "r²SCAN+rVV10 search for saddles and their ends in our DFT code, with the learned potential PET-MAD choosing the steps (87 atoms): 783 s on 16 vCPUs (AMD EPYC).", "rev-vdW-DF2 single point of a molecule in our DFT code, with a search for lower electronic states (13 atoms): 15 s on 8 vCPUs (AMD EPYC).", "RPBE single point of a molecule in our DFT code, with a search for lower electronic states (13 atoms): 14 s on 8 vCPUs (AMD EPYC).", "HSE06-D3(BJ) single point of a molecule in our DFT code, with a search for lower electronic states (13 atoms): 25 s on 8 vCPUs (AMD EPYC).", "rev-vdW-DF2 single point in our DFT code, with a search for lower electronic states (74 atoms): 330 s on 16 vCPUs (AMD EPYC 9755).", "RPBE single point in our DFT code, with a search for lower electronic states (74 atoms): 81 s on 16 vCPUs (AMD EPYC).", "HSE06-D3(BJ) single point in our DFT code, with a search for lower electronic states (74 atoms): 681 s on 16 vCPUs (AMD EPYC).", "rev-vdW-DF2 single points on 3 structures in our DFT code, with a search for lower electronic states (87 atoms): 413 s on 16 vCPUs (AMD EPYC).", "RPBE single points on 3 structures in our DFT code, with a search for lower electronic states (87 atoms): 441 s on 16 vCPUs (Intel Xeon).", "HSE06-D3(BJ) single points on 3 structures in our DFT code, with a search for lower electronic states (87 atoms): 2,628 s on 16 vCPUs (AMD EPYC).", "r²SCAN+rVV10 force constants by finite differences in our DFT code, 4 runs (74 to 87 atoms): 542 to 2,413 s each on 16 vCPUs (AMD EPYC, Intel Xeon).", "r²SCAN+rVV10 force constants by finite differences in our DFT code (13 atoms): 217 s on 8 vCPUs (AMD EPYC)."]}